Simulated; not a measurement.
{"step": "CH3CHCH2* → CH2CHCH2* + H*", "face": "θ-CuAl₂(001)", "about": "Part of a network of reactions for the thermal atomic layer deposition of CuAl2 on itself. The slab was cut from the crystal at rev-vdW-DF2's lattice (a = 6.044, c = 4.870 Å), and is 7.1 Å thick, with its lowest 55% of atoms held and Al outermost. In rev-vdW-DF2 it had the lowest surface energy of 29 endings of 9 low-index faces that aren't polar, each in its smallest cell, at chemical potentials midway between those of the film's equilibria with its two neighbouring solids. In rev-vdW-DF2's tests of this slab with Cl, CO and an adatom, a finer k-mesh than the energies' moved an energy of adsorption by up to 0.07 eV (5.8%), a wider cell (where the site was the same) by 0.02 eV (1.8%), and more held layers by 0.10 eV (8.0%), where the percentages are of those energies' mean size. The film is taken to be this form of the crystal, though it may grow in another, or be amorphous.", "method": "Plane-wave PAW DFT in our DFT code. rev-vdW-DF2 made the structures and vibrations, from starts that learned potentials proposed, and r²SCAN+rVV10, optB88-vdW and RPBE are single points on those structures. optB88-vdW is close kin to rev-vdW-DF2, so their agreement shows little, and RPBE has no dispersion, so it binds large fragments too weakly. A star marks what is adsorbed. Each fragment is alone in its cell on a clean face, where a film that grows is crowded and rough. Energies are electronic, with no zero-point energy unless they say so. The slab is Al64Cu24, with its lowest 48 atoms held, in a cell of 1.46 nm² by 25 Å, with a dipole correction. Its k-mesh is 3×3 for structures and 3×3 for energies, which are extrapolated from a Gaussian smearing of 0.2 eV. Each energy had a search for lower electronic states. rev-vdW-DF2's also tested for a magnet, and the other methods have spin only where it found one. Wavenumbers are with the slab held still, so by the reduced mass the stretch of a bond to one of its atoms is too low, by up to about half where that atom is much the lighter. Reactants and products are each at their lowest found, and apart, from runs that aren't among those timed here. Free molecules and solids were relaxed in rev-vdW-DF2 too, in cells and meshes of their own, and each method has one cutoff for them and the slab. Atoms count as bonded within 1.22 times the sum of their covalent radii plus 0.1 Å, and hollows of different stacking aren't told apart.", "search": "The learned potential PET-MAD began 18 scans and 40 guesses with the bonds half made, and refined the lowest, which it also tried at 24 other places. Another learned potential climbed from 32 copies of the lowest tops. DFT tried 4 of the lowest paths, and a lower one may exist. Moves between sites and conformers are taken to be faster than the step. One calculator jumped between all these structures, which is the likely cause of any warning on its trajectory's energy.", "known_errors": ["Against 15 barriers of small molecules on Ru, Rh, Ir and NiAl, derived from measurements (three are those of functionals that match molecular beams, one of them RPBE), the mean absolute error was 0.41 eV (46% of the mean size) in rev-vdW-DF2, 0.50 (55%) in r²SCAN+rVV10, 0.35 (39%) in optB88-vdW and 0.16 (18%) in RPBE. On average rev-vdW-DF2 put the 7 from the gas 0.56 eV (77%) too low, the 5 splittings on the surface 0.29 eV (31%) too low and the 3 recombinations 0.28 eV (22%) too high. In rev-vdW-DF2, 29 differences between them of over 0.2 eV (0.87 on average) were 58% off, and 86% had the right sign. So rev-vdW-DF2 missed our pass mark (0.2 eV and 25%, with differences under 50% off and 85% right in sign). RPBE met it. Trends between faces are barely tested. No measured case had a halogen, a precursor or a large ligand, or was on Mo or a silicide.", "A random 162 steps were searched again on PET-MAD alone, about three times as hard and from another seed. In rev-vdW-DF2 its top was over 0.1 eV lower (about 14% of a typical barrier) in 24, and that much higher in 11. Only 10 of the lower ones were converged saddles that lead to the products, and those were at most 0.5 eV lower.", "As a test of the program alone, VASP made r²SCAN+rVV10 single points on the same structures for 1099 steps of smaller fragments without spin. Its barriers differed from our DFT code's by a mean 0.004 eV (0.6% of their mean size), and by at most 0.03."], "outcome": "The top is a saddle that was converged on DFT's forces, with a negative curvature along its mode. DFT relaxations from its two sides gave the structures before and after it. Those could stop at 0.05 eV/Å, so either may be a shelf and no true minimum.", "top_above_the_reactants_eV": {"rev-vdW-DF2": 1.29, "r²SCAN+rVV10": 1.6, "optB88-vdW": 1.29, "RPBE": 1.32, "range": "0.31 eV, 23% of their mean size (0.31 eV without RPBE)"}, "top_above_the_free_molecule_eV": {"rev-vdW-DF2": 0.2, "r²SCAN+rVV10": 0.29, "optB88-vdW": 0.13, "RPBE": 0.87, "range": "0.74 eV, 199% of their mean size (0.16 eV without RPBE)", "signs": "agree"}, "reaction_energy_eV": {"rev-vdW-DF2": 0.24, "r²SCAN+rVV10": 0.37, "optB88-vdW": 0.16, "RPBE": 0.35, "range": "0.21 eV, 75% of their mean size (0.21 eV without RPBE)", "signs": "agree"}, "rates": {"about": "By transition-state theory, at kT/h over the highest in free energy of the top and the two sides, with no tunnelling, diffusion or count of equivalent paths. Where two fragments meet, a constant is per site, and is to be multiplied by both coverages. The adsorbate's atoms vibrate harmonically on a rigid slab, with imaginary modes and those under 50 cm⁻¹ raised to that, which understates the entropy of what is loosely bound.", "°C": [200, 300, 400], "forward": {"rev-vdW-DF2_zero_point_change_to_the_top_eV": -0.18, "rev-vdW-DF2_prefactor_over_the_top_at_300_°C_per_s": "4.7e+12", "log10_rate_constant_per_s": {"rev-vdW-DF2": [0.7, 2.9, 4.4], "r²SCAN+rVV10": [-2.5, 0.2, 2.1], "optB88-vdW": [0.8, 2.9, 4.4], "RPBE": [0.4, 2.6, 4.2], "range": [3.3, 2.7, 2.3], "range_without_RPBE": [3.3, 2.7, 2.3]}}, "backward": {"rev-vdW-DF2_zero_point_change_to_the_top_eV": -0.03, "rev-vdW-DF2_prefactor_over_the_top_at_300_°C_per_s": "2.6e+13", "log10_rate_constant_per_s": {"rev-vdW-DF2": [2.4, 4.4, 5.8], "r²SCAN+rVV10": [0.5, 2.8, 4.5], "optB88-vdW": [1.6, 3.7, 5.2], "RPBE": [3.3, 5.1, 6.4], "range": [2.8, 2.3, 1.9], "range_without_RPBE": [1.9, 1.6, 1.3]}}, "from_the_gas": {"about": "Of an ideal gas that is trapped at every collision, and then either leaves or takes this step, on 15 sites a nm².", "collisions_per_site_and_s_at_10_Pa": [12000.0, 11000.0, 10000.0], "log10_chance_per_collision": {"rev-vdW-DF2": [-5.6, -5.4, -5.2], "r²SCAN+rVV10": [-6.5, -6.2, -5.8], "optB88-vdW": [-4.9, -4.8, -4.7], "RPBE": [-12.7, -11.3, -10.2], "range": [7.8, 6.5, 5.5], "range_without_RPBE": [1.6, 1.4, 1.1]}}}, "in_rev-vdW-DF2": {"apart": {"CH3CHCH2*": "C to 1 Al (×2)", "CH2CHCH2*": "C to 1 Al (×3)", "H*": "H to 1 Al"}, "along_the_path": {"before": {"eV_against_the_top_on_the_structures_mesh": -1.11, "parting_C6–H7_Å": 1.1, "bonded": "C to 1 Al (×2)"}, "top": {"eV_against_the_top_on_the_structures_mesh": 0.0, "parting_C6–H7_Å": 1.71, "bonded": "C to 1 Al (×2); H to 1 Al"}, "after": {"eV_against_the_top_on_the_structures_mesh": -0.89, "parting_C6–H7_Å": 3.11, "bonded": "C to 1 Al (×2); H to 1 Al"}}, "at_the_top": {"bonds_to_the_slab_Å": {"C1–Al(s)": [2.06], "C4–Al(s)": [2.26], "H7–Al(s)": [1.73]}, "own_bonds_Å": {"C1–H2": 1.1, "C1–H3": 1.1, "C1–C4": 1.51, "C4–H5": 1.1, "C4–C6": 1.4, "C6–H8": 1.09, "C6–H9": 1.09}, "bader_charge_e": -1.44, "bader_charges_e": {"C1": -0.6, "H2": -0.01, "H3": -0.0, "C4": -0.35, "H5": 0.01, "C6": -0.04, "H7": -0.54, "H8": 0.04, "H9": 0.04}, "work_function_eV": {"clean": 4.06, "with_it": 3.92}, "largest_move_of_a_slab_atom_Å": 0.6, "wavenumbers_cm-1": "682i 98 120 173 311 320 368 460 524 595 771 774 864 908 996 1041 1146 1194 1304 1359 1387 1476 2901 2951 2967 3027 3117", "structure_Å": "C1 0.00 0.00 2.32; H2 0.86 -0.52 2.76; H3 -0.89 -0.25 2.93; C4 0.23 1.50 2.33; H5 -0.68 2.12 2.28; C6 1.34 2.12 2.89; H7 2.60 2.44 1.79; H8 2.09 1.53 3.43; H9 1.30 3.18 3.15; Al(s) -0.35 -0.81 0.46; Al(s) 0.51 2.00 0.14; Al(s) 3.39 2.86 0.31"}}, "notes": ["No barrier was sought between the gas and its adsorbed state."], "run_times": ["a search for a fragment's poses with the learned potential PET-MAD (97 atoms): 343 s on 16 vCPUs (AMD EPYC).", "a search for a step's saddles with the learned potential PET-MAD (97 atoms): 496 s on 16 vCPUs (AMD EPYC).", "rev-vdW-DF2 search for a saddle and its ends in our DFT code, with the learned potential PET-MAD choosing the steps, 2 runs (97 atoms): 889 to 1,101 s each on 16 vCPUs (AMD EPYC).", "rev-vdW-DF2 relaxation of a slab in our DFT code (88 atoms): 45 s on 16 vCPUs (AMD EPYC).", "rev-vdW-DF2 single point on a slab in our DFT code, with a search for lower electronic states, 3 runs (88 to 97 atoms): 29 to 243 s each on 16 vCPUs (AMD EPYC).", "r²SCAN+rVV10 single point on a slab in our DFT code, with a search for lower electronic states, 2 runs (88 to 97 atoms): 112 to 132 s each on 16 vCPUs (AMD EPYC).", "optB88-vdW single point on a slab in our DFT code, with a search for lower electronic states, 2 runs (88 to 97 atoms): 32 to 64 s each on 16 vCPUs (AMD EPYC).", "RPBE single point on a slab in our DFT code, with a search for lower electronic states, 2 runs (88 to 97 atoms): 34 to 50 s each on 16 vCPUs (AMD EPYC).", "searches for saddles and their ends with a learned potential, and not DFT (97 atoms): 24 s on one shared H100.", "rev-vdW-DF2 force constants of an adsorbate by finite differences in our DFT code, 2 runs (97 atoms): 610 to 898 s each on 16 vCPUs (AMD EPYC)."]}